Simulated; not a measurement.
{"formula": "Ba3CaCuSi6O17", "space_group": "Ama2", "property": "refractive index and optical absorption", "method": {"name": "r²SCAN by independent particles, moved to HSE06's gap, without excitons, local fields, phonons or spin–orbit coupling", "program": "dft", "known_error": "We have no test on magnets, and in our tests on 54 other crystals with direct gaps over 1.2 eV, it missed the refractive index measured below the gap by 3% on average."}, "notes": ["In a magnet one shift for all transitions is crude, and those within an ion's own shell, which colour many such crystals, are missing.", "The onsets share the error of HSE06's gap. In our tests on nine magnetic oxides of copper, HSE06's gap was always wider than the measured one, by 1.4 eV on average.", "Coordinates of k are in the reciprocal axes of the conventional cell.", "The remaining notes are on the crystal's structure and ground state.", "r²SCAN can choose the wrong magnetic order, or give one to a crystal that really has none."], "caution": "The crystal's structure or ground state is in some doubt; see the notes after the results.", "values": {"refractive_index_at_long_wavelengths": 1.61, "electronic_permittivity": 2.59, "refractive_index_at_589_nm": 1.62, "refractive_index_at_589_nm_by_polarisation": {"along a": 1.61, "along b": 1.63, "along c": 1.62}, "birefringence_at_long_wavelengths": 0.015, "birefringence_at_589_nm": 0.018, "abbe_number": 68, "onset_of_direct_absorption_at_1_per_μm_eV": 4.99, "onset_above_band_gap_eV": 0.59, "onset_of_direct_absorption_at_10_per_μm_eV": 8.71, "direct_absorption_at_589_nm_per_μm": 0, "efficiency_of_an_ideal_solar_cell_0.5_μm_thick_by_direct_absorption_percent": 0.0}, "structure": {"cell": {"a": 16.082, "b": 7.091, "c": 14.411}, "sites": [["Ba", "4b", 0.25, 0.0331, 0], ["Ba", "8c", 0.113, 0.2583, 0.2541], ["Ca", "4a", 0, 0, 0.0086], ["Cu", "4a", 0, 0, 0.5317], ["Si", "4b", 0.25, 0.0198, 0.4218], ["Si", "4b", 0.25, 0.0386, 0.6271], ["Si", "8c", 0.089, 0.2653, 0.8797], ["Si", "8c", 0.0942, 0.2838, 0.6665], ["O", "4b", 0.25, 0.1288, 0.5224], ["O", "4b", 0.25, 0.1735, 0.343], ["O", "4b", 0.25, 0.3163, 0.1352], ["O", "8c", 0.0056, 0.3054, 0.9387], ["O", "8c", 0.0096, 0.193, 0.6268], ["O", "8c", 0.0743, 0.3507, 0.7745], ["O", "8c", 0.1081, 0.0443, 0.8844], ["O", "8c", 0.1203, 0.4667, 0.6092], ["O", "8c", 0.1671, 0.1226, 0.678], ["O", "8c", 0.1692, 0.3806, 0.923]], "relaxed_in": "r²SCAN", "starting_structure": "a calculated one from the Materials Project"}, "ground_state": {"method": "r²SCAN", "program": "dft", "energy_above_hull_meV_per_atom": 9, "magnetic_order": "ferromagnetic", "kind_of_order_is_decided_in_this_method": false}, "notes_on_the_results": {"notes": ["Every transition is moved up by 2.19 eV, which makes the least direct gap 4.99 eV, as in HSE06. The band gap in HSE06 is 4.41 eV, and without a phonon or the flip of a spin nothing is absorbed between the two.", "The transition across r²SCAN's least direct gap, at the zone-boundary point k = (0, 0, 1), is weak: its Kane energy 2|p|²/m is 0.06 eV, as a mean over polarisations (0.00 along a, 0.17 along b and 0.00 along c). Several states lie at each end, and the Kane energy is summed over those at one end. No transition at that point up to 3.0 eV higher has a mean Kane energy of 1 eV.", "Some polarisation reaches 1 per μm at 4.99 eV, and at 5.16 eV all of them do, a spread of 0.17 eV. By axis, it is first reached at 5.16 eV along a, 4.99 eV along b and 5.03 eV along c.", "The remaining notes are on the crystal's structure and ground state.", "The magnetic order is undecided, since the lowest states are too close to rank with confidence. The spins lie 7.1 Å or more apart and hardly couple, so they would be paramagnetic at all but the lowest temperatures.", "Without a U, the gap in r²SCAN of a compound with moments on an open d shell can be several times too narrow."]}, "run_times": {"this_property": ["HSE06 single point with band energies (56 atoms, 12 k-points, bands at 5 k-points, spin-polarised): 2.8 min on 32 vCPUs (AMD EPYC).", "r²SCAN single point with independent-particle optics (56 atoms, 81 k-points, 398 bands, k·p interpolation between the k-points, spin-polarised): 6.1 min on 16 vCPUs (AMD EPYC).", "r²SCAN single point with independent-particle optics (56 atoms, 81 k-points, 1 k-point for the optics, 129 empty bands, spin-polarised): 5.0 min on 16 vCPUs (AMD EPYC).", "Together these used 4.4 vCPU-hours."]}}